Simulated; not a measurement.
{"formula": "PdAg4Au5", "space_group": "P4/mmm", "property": "Mössbauer parameters", "of": {"nucleus": "197Au"}, "method": {"name": "r²SCAN", "program": "dft", "known_error": "Those of linear gold(I) were 11 to 38% too small, and those of square-planar gold(III) up to 1.9 mm/s off, most of all where the measured one is near zero."}, "notes": ["Spin–orbit coupling is left out, which can move the gradients at and beside Au. In our tests it moved some heavy elements' by next to nothing, and Bi's in Bi₂Se₃ by over half."], "caution": "Some of these results are doubtful; see the notes after them.", "structure": {"cell": {"a": 2.902, "c": 20.331}, "sites": [["Pd", "1a", 0, 0, 0], ["Ag", "2g", 0, 0, 0.1953], ["Ag", "2g", 0, 0, 0.3985], ["Au", "1d", 0.5, 0.5, 0.5], ["Au", "2h", 0.5, 0.5, 0.0949], ["Au", "2h", 0.5, 0.5, 0.2969]], "relaxed_in": "r²SCAN", "starting_structure": "a calculated one from the Alexandria database"}, "values": {"sites": {"Au1": {"isomer_shift_mm_per_s": null, "quadrupole_splitting_mm_per_s": 0.56, "Vzz_1e21_V_per_m2": 5.32, "asymmetry": 0, "Vzz_axis": "along c"}, "Au2": {"isomer_shift_mm_per_s": null, "quadrupole_splitting_mm_per_s": 0.32, "Vzz_1e21_V_per_m2": 3.04, "asymmetry": 0, "Vzz_axis": "along c"}, "Au3": {"isomer_shift_mm_per_s": null, "quadrupole_splitting_mm_per_s": 0.58, "Vzz_1e21_V_per_m2": 5.43, "asymmetry": 0, "Vzz_axis": "along c"}}}, "ground_state": {"method": "r²SCAN", "program": "dft", "energy_above_hull_meV_per_atom": 6, "magnetic_order": "none"}, "notes_on_the_results": {"notes": ["The parameters are for atoms at rest. Velocities are for the γ ray of 77.3 keV. The splitting has the sign of eQVzz, for the ground level's tabulated quadrupole moment Q of +547 mb (Stone, IAEA, INDC(NDS)-0833, 2021). A site's number counts its element's sites in the structure's order.", "At Au1 the isomer shift comes out as +0.63 mm/s.", "At Au1, a coarser mesh of k-points changes the quadrupole splitting by 0.05 mm/s.", "At Au2 the isomer shift comes out as +0.45 mm/s.", "At Au3 the isomer shift comes out as +0.64 mm/s.", "By Löwdin's projections in the DFT code, Au1's d orbitals hold 9.79 electrons, and dxy + dx²−y² − (dxz + dyz)/2 − dz² is −0.01, with z along the axis of Vzz; Au2's d orbitals hold 9.77 electrons, and dxy + dx²−y² − (dxz + dyz)/2 − dz² is −0.01, with z along the axis of Vzz; Au3's d orbitals hold 9.79 electrons, and dxy + dx²−y² − (dxz + dyz)/2 − dz² is −0.01, with z along the axis of Vzz. These counts move charge from anions to cations, so they compare only between sites with like neighbours, and to about 0.03 electron. A positive imbalance makes Vzz more positive, but uneven p orbitals, which aren't counted, often outweigh it.", "The isomer shift is against a source in Pt, from the density at the nucleus by a straight line that is fitted to the measured shifts of 12 sites. It misses those by nearly a fifth of their range, so the shift isn't given as a value."]}, "run_times": {"this_property": ["r²SCAN single point with electric field gradients (10 atoms, 2,352 k-points): 94 s on 4 vCPUs (Intel Xeon).", "r²SCAN single point with electric field gradients on a coarser k-mesh as a check (10 atoms, 1,156 k-points): 42 s on 4 vCPUs (Intel Xeon).", "r²SCAN single point (10 atoms, 576 k-points): 41 s on 4 vCPUs (AMD EPYC).", "Together these used 12 vCPU-minutes."]}}